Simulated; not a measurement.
{"formula": "Li6NBr3", "space_group": "Ibca", "property": "electric field gradients and quadrupole couplings", "method": {"name": "r²SCAN", "program": "dft", "known_error": "In our tests on 74 crystals, 83 quadrupole couplings of various elements lay typically 10% from the measured ones, and within 25% four times in five, though small ones can be far off."}, "notes": ["The gradients are for atoms at rest. Vzz is the tensor's principal value of largest size. A coupling is the size of eQVzz/h, for the isotope's tabulated quadrupole moment Q (Stone, IAEA, INDC(NDS)-0833, 2021). A site's number counts its element's sites in the structure's order.", "The remaining notes are on the crystal's structure and ground state.", "The gap in r²SCAN is typically 20 to 30% too narrow, by our tests."], "values": {"sites": {"Li1": {"Vzz_1e21_V_per_m2": -0.43, "asymmetry": 0.13, "isotope": "7Li", "quadrupole_coupling_size_MHz": 0.42, "highest_NQR_line_MHz": 0.21}, "Li2": {"Vzz_1e21_V_per_m2": -0.43, "asymmetry": 0.15, "isotope": "7Li", "quadrupole_coupling_size_MHz": 0.412, "highest_NQR_line_MHz": 0.207}, "Li3": {"Vzz_1e21_V_per_m2": -0.45, "asymmetry": 0.14, "isotope": "7Li", "quadrupole_coupling_size_MHz": 0.431, "highest_NQR_line_MHz": 0.216}, "Li4": {"Vzz_1e21_V_per_m2": -0.44, "asymmetry": 0.12, "isotope": "7Li", "quadrupole_coupling_size_MHz": 0.424, "highest_NQR_line_MHz": 0.213}, "Li5": {"Vzz_1e21_V_per_m2": -0.43, "asymmetry": 0.15, "isotope": "7Li", "quadrupole_coupling_size_MHz": 0.412, "highest_NQR_line_MHz": 0.207}, "Li6": {"Vzz_1e21_V_per_m2": -0.43, "asymmetry": 0.16, "isotope": "7Li", "quadrupole_coupling_size_MHz": 0.413, "highest_NQR_line_MHz": 0.207}, "N1": {"Vzz_1e21_V_per_m2": 1.12, "asymmetry": 0.34, "isotope": "14N", "quadrupole_coupling_size_MHz": 0.553, "highest_NQR_line_MHz": 0.461}, "N2": {"Vzz_1e21_V_per_m2": 1.02, "asymmetry": 0.28, "isotope": "14N", "quadrupole_coupling_size_MHz": 0.504, "highest_NQR_line_MHz": 0.414}, "Br1": {"Vzz_1e21_V_per_m2": -7.66, "asymmetry": 0.18, "Vzz_axis": "along c", "isotope": "79Br", "quadrupole_coupling_size_MHz": 57.2, "highest_NQR_line_MHz": 28.7}, "Br2": {"Vzz_1e21_V_per_m2": -8.55, "asymmetry": 0.06, "Vzz_axis": "at 75° to its shortest bond (to Li)", "isotope": "79Br", "quadrupole_coupling_size_MHz": 63.8, "highest_NQR_line_MHz": 31.9}, "Br3": {"Vzz_1e21_V_per_m2": 3.82, "asymmetry": 0.33, "Vzz_axis": "along c", "isotope": "79Br", "quadrupole_coupling_size_MHz": 28.5, "highest_NQR_line_MHz": 14.5}, "Br4": {"Vzz_1e21_V_per_m2": -6.05, "asymmetry": 0.01, "Vzz_axis": "at 72° to its shortest bond (to Li)", "isotope": "79Br", "quadrupole_coupling_size_MHz": 45.1, "highest_NQR_line_MHz": 22.6}, "Br5": {"Vzz_1e21_V_per_m2": 4.65, "asymmetry": 0.31, "Vzz_axis": "at 60° to its shortest bond (to Li)", "isotope": "79Br", "quadrupole_coupling_size_MHz": 34.7, "highest_NQR_line_MHz": 17.6}}}, "structure": {"cell": {"a": 11.409, "b": 11.508, "c": 22.569}, "sites": [["Li", "16f", 0.0649, 0.1058, 0.0578], ["Li", "16f", 0.1066, 0.1114, 0.4646], ["Li", "16f", 0.1123, 0.0667, 0.9465], ["Li", "16f", 0.1358, 0.142, 0.2191], ["Li", "16f", 0.1462, 0.1792, 0.8067], ["Li", "16f", 0.1839, 0.1442, 0.6934], ["N", "8a", 0, 0, 0], ["N", "8b", 0.25, 0.25, 0.25], ["Br", "8c", 0.4713, 0, 0.25], ["Br", "8d", 0.25, 0.2306, 0], ["Br", "8e", 0, 0.25, 0.1368], ["Br", "8e", 0, 0.25, 0.3857], ["Br", "16f", 0.231, 0.0102, 0.127]], "relaxed_in": "r²SCAN", "starting_structure": "a calculated one from the Materials Project"}, "ground_state": {"method": "r²SCAN", "program": "dft", "energy_above_hull_meV_per_atom": 8, "magnetic_order": "none"}, "notes_on_the_results": {"notes": ["By Löwdin's projections, Br1's p orbital along the axis of Vzz holds 1.94 electrons, and the two across it 1.89 each on average; Br2's p orbital along the axis of Vzz holds 1.94 electrons, and the two across it 1.89 each on average; Br4's p orbital along the axis of Vzz holds 1.92 electrons, and the two across it 1.89 each on average. These counts move charge from anions to cations, so they compare only between sites with like neighbours, and to about 0.03 electron. In our tests an imbalance of under 0.2 electron followed the gradient poorly."]}, "run_times": {"this_property": ["r²SCAN single point with electric field gradients (80 atoms, 32 k-points): 29 s on 16 vCPUs (AMD EPYC).", "r²SCAN single point (80 atoms, 32 k-points): 59 s on 16 vCPUs (AMD EPYC).", "Together these used 23 vCPU-minutes."]}}